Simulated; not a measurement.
{"series": "on bare cubic TaN(100), distorted: a precursor of Si dissociates at its bond to NMe₂", "what_changes": "the rest of the precursor", "about": "These values are gathered from the members' own records, and the series may have further members that aren't given here. A pair of members is compared in the methods that have both. The methods disagree on it if two put it in opposite orders, each by more than any stated margin, and it's otherwise too close to tell if one is within that margin. Signs are counted likewise. A percentage is null where the mean size is within the margin. Agreement between methods doesn't show that they're right.", "quantities": [{"quantity": "the barrier from the lowest earlier minimum on the surface to the saddle, in eV", "methods_and_checks": ["Plane-wave PAW DFT on slabs in the DFT code, with no zero-point terms. A learned potential proposed the structures, r²SCAN+rVV10 converged them, and any other method is a single point on those. This sort of step missed our check against measurements. Against 10 barriers from the gas to the dissociation of H₂, CH₄ and NH₃ on elemental metals, derived from experiments, r²SCAN+rVV10 was off by 0.34 eV on average (55% of their mean size), and too low in 9. Of 24 differences over 0.3 eV between those cases, r²SCAN+rVV10 had the right sign in 24, and was off by 0.26 eV (35%) on average. Most of the references are for a rigid face, where ours relaxes. That of H₂ on Ru is on the way in from the gas, where ours is a later saddle. No precursor was checked. RPBE has no dispersion term, so can put a state that dispersion binds, as it does a large adsorbed molecule, far too high. The methods' agreement is therefore also counted without it."], "members": [{"member": "SiH(NMe₂)₃", "note": "Its own record lists a doubt. The program warned of one of its states in rev-vdW-DF2 and RPBE.", "r²SCAN+rVV10": 0.3, "rev-vdW-DF2": 0.14, "RPBE": 0.12}, {"member": "SiMe₃(NMe₂)", "note": "Its own record lists a doubt. Its saddle is very loose, or another motion's. The program warned of one of its states in rev-vdW-DF2 and RPBE.", "r²SCAN+rVV10": 0.39, "rev-vdW-DF2": 0.42, "RPBE": 0.4}], "agreement": {"margin": 0.03, "all methods but RPBE": {"on_each_member's_sign": {"agree": 2, "disagree": 0}, "on_each_pair's_order": {"agree": 1, "disagree": 0}}, "all methods": {"on_each_member's_sign": {"agree": 2, "disagree": 0}, "on_each_pair's_order": {"agree": 1, "disagree": 0}}, "rev-vdW-DF2 against r²SCAN+rVV10": {"on_each_member's_sign": {"agree": 2, "disagree": 0}, "on_each_pair's_order": {"agree": 1, "disagree": 0}, "mean_difference": -0.065, "mean_absolute_difference_as_percent_of_the_mean_size": 27.5, "mean_absolute_difference_in_changes_between_members_as_percent_of_their_mean_size": 211.1}, "RPBE against r²SCAN+rVV10": {"on_each_member's_sign": {"agree": 2, "disagree": 0}, "on_each_pair's_order": {"agree": 1, "disagree": 0}, "mean_difference": -0.085, "mean_absolute_difference_as_percent_of_the_mean_size": 27.5, "mean_absolute_difference_in_changes_between_members_as_percent_of_their_mean_size": 211.1}}}, {"quantity": "the largest rise on the whole way from the reactants to the products, any desorption included, in eV", "methods_and_checks": ["Plane-wave PAW DFT on slabs in the DFT code, with no zero-point terms. A learned potential proposed the structures, r²SCAN+rVV10 converged them, and any other method is a single point on those. This sort of step missed our check against measurements. Against 10 barriers from the gas to the dissociation of H₂, CH₄ and NH₃ on elemental metals, derived from experiments, r²SCAN+rVV10 was off by 0.34 eV on average (55% of their mean size), and too low in 9. Of 24 differences over 0.3 eV between those cases, r²SCAN+rVV10 had the right sign in 24, and was off by 0.26 eV (35%) on average. Most of the references are for a rigid face, where ours relaxes. That of H₂ on Ru is on the way in from the gas, where ours is a later saddle. No precursor was checked. RPBE has no dispersion term, so can put a state that dispersion binds, as it does a large adsorbed molecule, far too high. The methods' agreement is therefore also counted without it."], "members": [{"member": "SiH(NMe₂)₃", "note": "Its own record lists a doubt. The program warned of one of its states in rev-vdW-DF2 and RPBE.", "r²SCAN+rVV10": 0.3, "rev-vdW-DF2": 0.14, "RPBE": 0.39}, {"member": "SiMe₃(NMe₂)", "note": "Its own record lists a doubt. Its saddle is very loose, or another motion's. The program warned of one of its states in rev-vdW-DF2 and RPBE.", "r²SCAN+rVV10": 0.39, "rev-vdW-DF2": 0.42, "RPBE": 1.15}], "agreement": {"margin": 0.03, "all methods but RPBE": {"on_each_member's_sign": {"agree": 2, "disagree": 0}, "on_each_pair's_order": {"agree": 1, "disagree": 0}}, "all methods": {"on_each_member's_sign": {"agree": 2, "disagree": 0}, "on_each_pair's_order": {"agree": 1, "disagree": 0}}, "rev-vdW-DF2 against r²SCAN+rVV10": {"on_each_member's_sign": {"agree": 2, "disagree": 0}, "on_each_pair's_order": {"agree": 1, "disagree": 0}, "mean_difference": -0.065, "mean_absolute_difference_as_percent_of_the_mean_size": 27.5, "mean_absolute_difference_in_changes_between_members_as_percent_of_their_mean_size": 211.1}, "RPBE against r²SCAN+rVV10": {"on_each_member's_sign": {"agree": 2, "disagree": 0}, "on_each_pair's_order": {"agree": 1, "disagree": 0}, "mean_difference": 0.425, "mean_absolute_difference_as_percent_of_the_mean_size": 123.2, "mean_absolute_difference_in_changes_between_members_as_percent_of_their_mean_size": 744.4}}}, {"quantity": "the saddle's energy from the gas, in eV", "methods_and_checks": ["Plane-wave PAW DFT on slabs in the DFT code, with no zero-point terms. A learned potential proposed the structures, r²SCAN+rVV10 converged them, and any other method is a single point on those. This sort of step missed our check against measurements. Against 10 barriers from the gas to the dissociation of H₂, CH₄ and NH₃ on elemental metals, derived from experiments, r²SCAN+rVV10 was off by 0.34 eV on average (55% of their mean size), and too low in 9. Of 24 differences over 0.3 eV between those cases, r²SCAN+rVV10 had the right sign in 24, and was off by 0.26 eV (35%) on average. Most of the references are for a rigid face, where ours relaxes. That of H₂ on Ru is on the way in from the gas, where ours is a later saddle. No precursor was checked. RPBE has no dispersion term, so can put a state that dispersion binds, as it does a large adsorbed molecule, far too high. The methods' agreement is therefore also counted without it."], "members": [{"member": "SiH(NMe₂)₃", "note": "Its own record lists a doubt. The program warned of one of its states in rev-vdW-DF2 and RPBE.", "r²SCAN+rVV10": -2.3, "rev-vdW-DF2": -1.88, "RPBE": 0.39}, {"member": "SiMe₃(NMe₂)", "note": "Its own record lists a doubt. Its saddle is very loose, or another motion's. The program warned of one of its states in rev-vdW-DF2 and RPBE.", "r²SCAN+rVV10": -1.09, "rev-vdW-DF2": -0.7, "RPBE": 1.15}], "agreement": {"margin": 0.03, "all methods but RPBE": {"on_each_member's_sign": {"agree": 2, "disagree": 0}, "on_each_pair's_order": {"agree": 1, "disagree": 0}}, "all methods": {"on_each_member's_sign": {"agree": 0, "disagree": 2}, "on_each_pair's_order": {"agree": 1, "disagree": 0}}, "rev-vdW-DF2 against r²SCAN+rVV10": {"on_each_member's_sign": {"agree": 2, "disagree": 0}, "on_each_pair's_order": {"agree": 1, "disagree": 0}, "mean_difference": 0.405, "mean_absolute_difference_as_percent_of_the_mean_size": 23.9, "mean_absolute_difference_in_changes_between_members_as_percent_of_their_mean_size": 2.5}, "RPBE against r²SCAN+rVV10": {"on_each_member's_sign": {"agree": 0, "disagree": 2}, "on_each_pair's_order": {"agree": 1, "disagree": 0}, "mean_difference": 2.46, "mean_absolute_difference_as_percent_of_the_mean_size": 145.4, "mean_absolute_difference_in_changes_between_members_as_percent_of_their_mean_size": 37.2}}}, {"quantity": "the adsorption energy, in eV", "methods_and_checks": ["Plane-wave PAW DFT on slabs in the DFT code, with no zero-point terms. A learned potential proposed the structures, r²SCAN+rVV10 converged them, and any other method is a single point on those. This sort of step missed our check against measurements. Against 10 barriers from the gas to the dissociation of H₂, CH₄ and NH₃ on elemental metals, derived from experiments, r²SCAN+rVV10 was off by 0.34 eV on average (55% of their mean size), and too low in 9. Of 24 differences over 0.3 eV between those cases, r²SCAN+rVV10 had the right sign in 24, and was off by 0.26 eV (35%) on average. Most of the references are for a rigid face, where ours relaxes. That of H₂ on Ru is on the way in from the gas, where ours is a later saddle. No precursor was checked. RPBE has no dispersion term, so can put a state that dispersion binds, as it does a large adsorbed molecule, far too high. The methods' agreement is therefore also counted without it."], "members": [{"member": "SiH(NMe₂)₃", "note": "Its own record lists a doubt. The program warned of one of its states in rev-vdW-DF2 and RPBE.", "r²SCAN+rVV10": -2.6, "rev-vdW-DF2": -2.02, "RPBE": 0.27}, {"member": "SiMe₃(NMe₂)", "note": "Its own record lists a doubt. The program warned of one of its states in rev-vdW-DF2 and RPBE.", "r²SCAN+rVV10": -1.48, "rev-vdW-DF2": -1.12, "RPBE": 0.75}], "agreement": {"margin": 0.03, "all methods but RPBE": {"on_each_member's_sign": {"agree": 2, "disagree": 0}, "on_each_pair's_order": {"agree": 1, "disagree": 0}}, "all methods": {"on_each_member's_sign": {"agree": 0, "disagree": 2}, "on_each_pair's_order": {"agree": 1, "disagree": 0}}, "rev-vdW-DF2 against r²SCAN+rVV10": {"on_each_member's_sign": {"agree": 2, "disagree": 0}, "on_each_pair's_order": {"agree": 1, "disagree": 0}, "mean_difference": 0.47, "mean_absolute_difference_as_percent_of_the_mean_size": 23.0, "mean_absolute_difference_in_changes_between_members_as_percent_of_their_mean_size": 19.6}, "RPBE against r²SCAN+rVV10": {"on_each_member's_sign": {"agree": 0, "disagree": 2}, "on_each_pair's_order": {"agree": 1, "disagree": 0}, "mean_difference": 2.55, "mean_absolute_difference_as_percent_of_the_mean_size": 125.0, "mean_absolute_difference_in_changes_between_members_as_percent_of_their_mean_size": 57.1}}}, {"quantity": "the reaction energy, in eV", "methods_and_checks": ["Plane-wave PAW DFT on slabs in the DFT code, with no zero-point terms. A learned potential proposed the structures, r²SCAN+rVV10 converged them, and any other method is a single point on those. This sort of step missed our check against measurements. Against 10 barriers from the gas to the dissociation of H₂, CH₄ and NH₃ on elemental metals, derived from experiments, r²SCAN+rVV10 was off by 0.34 eV on average (55% of their mean size), and too low in 9. Of 24 differences over 0.3 eV between those cases, r²SCAN+rVV10 had the right sign in 24, and was off by 0.26 eV (35%) on average. Most of the references are for a rigid face, where ours relaxes. That of H₂ on Ru is on the way in from the gas, where ours is a later saddle. No precursor was checked. RPBE has no dispersion term, so can put a state that dispersion binds, as it does a large adsorbed molecule, far too high. The methods' agreement is therefore also counted without it."], "members": [{"member": "SiH(NMe₂)₃", "note": "Its own record lists a doubt. The program warned of one of its states in rev-vdW-DF2 and RPBE.", "r²SCAN+rVV10": -3.16, "rev-vdW-DF2": -2.73, "RPBE": -0.7}, {"member": "SiMe₃(NMe₂)", "note": "Its own record lists a doubt.", "r²SCAN+rVV10": -2.07, "rev-vdW-DF2": -1.71, "RPBE": -0.08}], "agreement": {"margin": 0.03, "all methods but RPBE": {"on_each_member's_sign": {"agree": 2, "disagree": 0}, "on_each_pair's_order": {"agree": 1, "disagree": 0}}, "all methods": {"on_each_member's_sign": {"agree": 2, "disagree": 0}, "on_each_pair's_order": {"agree": 1, "disagree": 0}}, "rev-vdW-DF2 against r²SCAN+rVV10": {"on_each_member's_sign": {"agree": 2, "disagree": 0}, "on_each_pair's_order": {"agree": 1, "disagree": 0}, "mean_difference": 0.395, "mean_absolute_difference_as_percent_of_the_mean_size": 15.1, "mean_absolute_difference_in_changes_between_members_as_percent_of_their_mean_size": 6.4}, "RPBE against r²SCAN+rVV10": {"on_each_member's_sign": {"agree": 2, "disagree": 0}, "on_each_pair's_order": {"agree": 1, "disagree": 0}, "mean_difference": 2.22, "mean_absolute_difference_as_percent_of_the_mean_size": 85.1, "mean_absolute_difference_in_changes_between_members_as_percent_of_their_mean_size": 43.1}}}]}